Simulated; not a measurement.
{"formula": "Ru2As3P", "space_group": "Pm", "property": "relaxed structure and formation energy", "method": {"name": "r²SCAN", "program": "dft", "known_error": "On compounds other than oxides and halides in our tests, it missed measured formation enthalpies by 0.06 eV per atom and volumes by 1.6% on average. Its competing phases and elements may have used one too. Put on one zero, their energies agreed within 0.13 meV per atom in nine of ten, but about one magnetic run in fifty ended in another state."}, "notes": ["A learned potential took the relaxation's first steps, and DFT finished it. No distortion of lower symmetry was looked for, except any that an order of spins or orbitals brings, so the crystal may be unstable against one.", "The hull is built from a list of measured and predicted phases of these elements, in the same method. Most of those were relaxed by a learned potential and then loosely by DFT, which in a few left the potential's cell as it was.", "In our tests the cohesive energies of 22 transition metals missed by 0.4 eV per atom on average, and a compound carries its elements' errors in proportion.", "A label such as Ru1 counts that element's sites, in the structure's order.", "Our list of phases has no other structure of this formula, so none was compared."], "caution": "Some of these results are doubtful; see the notes after them.", "values": {"formation_energy_eV_per_atom": -0.499, "energy_above_hull_meV_per_atom": 12, "cohesive_energy_eV_per_atom": 4.6, "band_gap_eV": 0.47, "gap_is_direct": false, "least_direct_gap_eV": 0.97, "density_g_per_cm3": 7.78, "volume_Å3_per_atom": 16.28, "magnetic_order": "none", "dimensions_of_bonding": 3, "is_polar": true, "nearest_neighbours_Å": {"Ru–P": 2.36, "As–P": 2.42, "Ru–As": 2.43, "As–As": 2.44}, "neighbours": {"Ru1": "2 P at 2.37 Å, 4 As (1 at 2.43, 1 at 2.44 and 2 at 2.52 Å) and 2 Ru at 2.97 Å [RuP₂As₄ octahedron, angles 72 to 105°]", "Ru2": "1 P at 2.36 Å, 5 As (4 at 2.46 and 1 at 2.50 Å) and 2 Ru at 2.97 Å [RuPAs₅ octahedron, angles 74 to 105°]", "As1": "1 As at 2.44 Å and 3 Ru (1 at 2.44 and 2 at 2.46 Å)", "As2": "3 Ru (1 at 2.43 and 2 at 2.46 Å) and 1 As at 2.44 Å", "As3": "1 P at 2.42 Å and 3 Ru (1 at 2.50 and 2 at 2.52 Å)", "P": "3 Ru (1 at 2.36 and 2 at 2.37 Å) and 1 As at 2.42 Å"}, "lowest_mixture_of_other_formulas": [{"formula": "RuAs2", "space_group": "Pnnm", "share_of_atoms": 0.75, "formation_energy_eV_per_atom": -0.451, "structure_is_from": "the Materials Project"}, {"formula": "RuP2", "space_group": "Pnnm", "share_of_atoms": 0.25, "formation_energy_eV_per_atom": -0.69, "structure_is_from": "the Materials Project"}], "energy_above_that_mixture_meV_per_atom": 12}, "structure": {"cell": {"a": 5.358, "b": 2.974, "c": 6.131, "beta": 90.84}, "sites": [["Ru", "1a", 0, 0, 0], ["Ru", "1b", 0.482, 0.5, 0.4851], ["As", "1a", 0.1577, 0, 0.6285], ["As", "1a", 0.8163, 0, 0.3608], ["As", "1b", 0.6494, 0.5, 0.8681], ["P", "1b", 0.3142, 0.5, 0.1279]], "relaxed_in": "r²SCAN", "before_relaxation": {"source": "a calculated one from the Open Quantum Materials Database", "space_group": "Pm", "cell": {"a": 5.407, "b": 2.985, "c": 6.173, "beta": 90.94}, "sites": [["Ru", "1a", 0, 0, 0], ["Ru", "1b", 0.4813, 0.5, 0.4848], ["As", "1a", 0.1569, 0, 0.6298], ["As", "1a", 0.8152, 0, 0.3588], ["As", "1b", 0.648, 0.5, 0.8673], ["P", "1b", 0.3138, 0.5, 0.1293]]}}, "notes_on_the_results": {"notes": ["With a gap as narrow as this crystal's, r²SCAN can put the wrong valley lowest, as it does in Ge.", "The formation energy is relative to hcp Ru, black As (not its usual form) and black P (measured enthalpies usually start from red P or else from white P, which lies higher).", "The relaxed crystal is itself among the listed phases, one from OQMD.", "No moments survive from a start with parallel spins.", "The band gap is indirect, from a point near k = (0.5, 0.15, −0.5) to a point near k = (0, 0.25, 0). The least direct gap lies at a point near k = (0.02, 0.25, −0.26). Here k is in the reciprocal axes of the conventional cell.", "In r²SCAN, a gap as narrow as this crystal's is often half the real one, or less."]}, "run_times": {"relaxation_and_ground_state": ["The learned potential PET-MAD, first guess at the structure, which DFT may not use (6 atoms): 11 s on 4 vCPUs (Intel Xeon).", "r²SCAN single point, 3 runs (6 atoms): from 12 s (96 k-points, spin-polarised) to 18 s (480 k-points) on 4 vCPUs (AMD EPYC), summing to 45 s.", "r²SCAN relaxation (6 atoms, 192 k-points, 7 steps): 23 s on 4 vCPUs (AMD EPYC).", "r²SCAN single point with band energies (6 atoms, 216 k-points, bands at 339 k-points): 13 s on 16 vCPUs (AMD EPYC).", "r²SCAN single point with band energies, 2 runs (6 atoms, 216 k-points): 14 s (bands at 30 k-points) and 17 s (bands at 62 k-points) on 4 vCPUs (AMD EPYC).", "Together these used 11 vCPU-minutes."]}}